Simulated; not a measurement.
{"film": "amorphous In–Ga–Zn oxide (In:Ga:Zn = 1:1:4)", "defect": "two H in an oxygen vacancy", "method": "Plane-wave PAW DFT in VASP 6.6.1, with the potentials In_d, Ga_d_GW, Zn, O and H, at 450 eV, in a periodic amorphous cell of about 72 metal atoms, made self-consistent at the one k-point (¼, ¼, ¼). Each run begins with a rough one in PBEsol, which in a charged cell gives a BRMIX warning, as it starts from neutral atoms. Every run is a single point at a structure that r²SCAN relaxed in our DFT code, in a cell that a learned potential had quenched. A defect's structure is a minimum from a search about one site. It needn't be the lowest there, nor its charge the stable one. The cell has one defect for about 100 O, and a uniform background cancels any charge. Its O are matched to the perfect film's by the least movement, which also names any vacant site, and a distance from the defect is from the nearest of that site and its H. r²SCAN and LAK are meta-GGAs, and HSE06 is a screened hybrid. A quadrupole coupling, as NMR sees it, is C_Q = eQV_zz/h, where V_zz is the largest principal value in size of the electric field gradient at the nucleus, with the atoms at rest and no spin. η is that tensor's asymmetry, from 0 to 1, and near 1 the sign of C_Q means little. Q is 2.85783 for ²H, −25.58 for ¹⁷O, 772 for ¹¹⁵In, 107 for ⁷¹Ga and 122 for ⁶⁷Zn, in mb (Pyykkö, Mol. Phys. 116, 1328, 2018), the last good to 8%. The cores are frozen, so their polarisation is left out. The atoms described are any H, any hydroxyl's O, the nearest metal to any H on metal and, where electrons are trapped, the nearby metal or pair of metals whose spheres gain most s electrons in r²SCAN. Beside an H, those must also match the metals that hold the electrons in our DFT code. If that leaves no O or no metal, the most changed one is added, which is that within 4 Å whose 1s level the defect moves most, up or down. In, Ga and Zn count as bonded to O within 2.65, 2.35 and 2.5 Å, and to H within 2.45, 2.2 and 2.25, and H to O within 1.3. Sites with no such form, which can be most of them, give no value. Two sites that lead to one form count once, and a quantity is over those that have it in all its methods.", "film's_making": "The film is modelled by 6 cubic, periodic and stoichiometric cells of 156 atoms, with no surface and no hydrogen of their own. A learned potential cooled each from a melt, at 10 K/ps from 1,900 to 700 K, at no pressure. 2 more of this film's cells were dropped for beginning to crystallise. r²SCAN relaxed the cells to zero pressure, though a cube keeps a shear stress of about 1 GPa, and aged them: it put a vacancy (neutral, and +2) or a proton at each O, or a hydride beside each metal atom, relaxed, undid that and relaxed again, and kept any form that was over 0.04 eV lower with no O–O or metal–metal bond. A wider search can still find lower ones. A sputtered or ALD film isn't made so, and its structure may differ.", "known_errors": "Against PySCF's r²SCAN with all electrons in 11 small molecules, the gradients at In, Ga and Zn were on average 10 to 12% too small with the usual potentials, and 2 to 4% with semicore ones, which free the next s and p shells. With either they were about 4% too small at O, and 3% too large at H. In four cells of amorphous InGaZnO₄, semicore potentials raised In's by 10%, Ga's by 9% and Zn's by 4%. No value here is corrected for that. In five defects' cells with the usual potentials, a cutoff of 600 eV or four k-points moved an element's in r²SCAN by under 1% on average. No larger cell was tried, and no second code has repeated a film.", "lab_check": "Against seven measured couplings of Zn, Ga and O in crystalline oxides and hydroxides, r²SCAN's median miss was 20%, which misses our bar of 15%, LAK's 20% and HSE06's 18%. r²SCAN's were 20 to 26% too small at three Ga, 43% at the one Zn, and up to 17% too large at three O. With semicore potentials, which we tried afterwards, its median miss was 18%. We found none at In or H, or in a film.", "summary_of": "Quadrupole couplings", "density_g/cm³": 5.7, "cells": 6, "the size of ²H's C_Q at a hydroxyl's H at charge +2, in MHz": {"values": 6, "how_many_of_those_are_of_a_form_that": {"relaxes to another structure in HSE06": 1}, "mean": {"r²SCAN": 0.263, "LAK": 0.262, "HSE06": 0.264}, "standard_deviation": {"r²SCAN": 0.024, "LAK": 0.025, "HSE06": 0.025}, "least": {"r²SCAN": 0.229, "LAK": 0.228, "HSE06": 0.23}, "most": {"r²SCAN": 0.301, "LAK": 0.301, "HSE06": 0.302}}, "the size of ²H's C_Q at an H on metal at charge +2, in MHz": {"values": 6, "how_many_of_those_are_of_a_form_that": {"relaxes to another structure in HSE06": 1}, "mean": {"r²SCAN": 0.05, "LAK": 0.051, "HSE06": 0.052}, "standard_deviation": {"r²SCAN": 0.01, "LAK": 0.01, "HSE06": 0.01}, "least": {"r²SCAN": 0.04, "LAK": 0.041, "HSE06": 0.041}, "most": {"r²SCAN": 0.062, "LAK": 0.065, "HSE06": 0.064}}, "the size of ²H's C_Q at an H on metal at charge 0, in MHz": {"values": 12, "how_many_of_those_are_of_a_form_that": {"leaves a lasting rearrangement of the film": 4}, "mean": {"r²SCAN": 0.06, "LAK": 0.062, "HSE06": 0.062}, "standard_deviation": {"r²SCAN": 0.013, "LAK": 0.013, "HSE06": 0.013}, "least": {"r²SCAN": 0.044, "LAK": 0.045, "HSE06": 0.046}, "most": {"r²SCAN": 0.09, "LAK": 0.092, "HSE06": 0.092}}, "the size of ¹⁷O's C_Q at a hydroxyl's O at charge +2, in MHz": {"values": 6, "how_many_of_those_are_of_a_form_that": {"relaxes to another structure in HSE06": 1}, "mean": {"r²SCAN": 5.59, "LAK": 5.87, "HSE06": 5.64}, "standard_deviation": {"r²SCAN": 0.66, "LAK": 0.68, "HSE06": 0.64}, "least": {"r²SCAN": 4.52, "LAK": 4.75, "HSE06": 4.59}, "most": {"r²SCAN": 6.56, "LAK": 6.84, "HSE06": 6.57}}, "the size of ¹⁷O's C_Q at the most changed O within 4 Å at charge 0, in MHz": {"values": 6, "how_many_of_those_are_of_a_form_that": {"leaves a lasting rearrangement of the film": 2}, "mean": {"r²SCAN": 2.49, "LAK": 2.38, "HSE06": 2.58}, "standard_deviation": {"r²SCAN": 0.45, "LAK": 0.43, "HSE06": 0.48}, "least": {"LAK": 1.93}, "most": {"r²SCAN": 3.15, "LAK": 3.01, "HSE06": 3.33}}, "the size of ⁶⁷Zn's C_Q at the nearest metal to an H on metal at charge 0, in MHz": {"values": 7, "how_many_of_those_are_of_a_form_that": {"leaves a lasting rearrangement of the film": 2}, "mean": {"r²SCAN": 14.4, "LAK": 14.7, "HSE06": 14.9}, "standard_deviation": {"r²SCAN": 3.8, "LAK": 3.9, "HSE06": 3.7}, "least": {"r²SCAN": 9.5, "LAK": 9.6, "HSE06": 9.9}}, "the size of ⁷¹Ga's C_Q at the nearest metal to an H on metal at charge 0, in MHz": {"values": 4, "how_many_of_those_are_of_a_form_that": {"leaves a lasting rearrangement of the film": 2}, "mean": {"r²SCAN": 11.5, "LAK": 11.4, "HSE06": 12.1}, "standard_deviation": {"r²SCAN": 5.7, "LAK": 5.7, "HSE06": 6.1}, "least": {"r²SCAN": 6.1, "LAK": 6.1, "HSE06": 6.6}, "most": {"r²SCAN": 18.6, "LAK": 18.4, "HSE06": 19.7}}}